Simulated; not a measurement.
{"formula": "Mn4FeGa", "space_group": "C2/m", "property": "altermagnetism and spin splitting", "method": {"name": "r²SCAN", "program": "dft", "known_error": "Its classing of a given order agreed with a second analysis for all 137 antiferromagnets in our tests, so it is as sure as the calculated order and structure."}, "notes": ["The remaining notes are on the crystal's structure and ground state.", "r²SCAN puts the magnetic metals Cr, Fe and Co too low in energy beside many of their compounds, so one that has been made can seem unstable, most of all where that element is among its competing phases.", "r²SCAN can give a metal moments that are too large, or that the real one lacks, and can choose the wrong order.", "r²SCAN's large moments on Mn made several metals' volumes over 5% too large in our tests."], "caution": "The crystal's structure or ground state is in some doubt; see the notes after the results.", "structure": {"cell": {"a": 9.092, "b": 3.158, "c": 5.88, "beta": 108.75}, "sites": [["Mn", "4i", 0.3341, 0, 0.1586], ["Mn", "4i", 0.3351, 0, 0.6772], ["Fe", "2a", 0, 0, 0], ["Ga", "2c", 0, 0, 0.5]], "relaxed_in": "r²SCAN", "starting_structure": "a calculated one from the Alexandria database"}, "values": {"is_altermagnet": false, "largest_spin_moment_within_a_sphere_μB": 3.42}, "ground_state": {"method": "r²SCAN", "program": "dft", "energy_above_hull_meV_per_atom": 4, "magnetic_order": "antiferromagnetic"}, "notes_on_the_results": {"notes": ["In the calculated order, spins are opposed in all of the Mn1–Mn1 pairs at 2.54 Å and in none of the Fe–Mn2 pairs at 2.55 Å. An element's sites are numbered as they come in the structure. The real crystal's pattern can be another.", "It isn't an altermagnet, since a translation takes one spin's atoms to the other's, which makes the two spins' bands the same at every k-point. None of the orders that were searched is one.", "The remaining notes are on the crystal's structure and ground state.", "The crystal's relaxation moved far from the starting structure."]}}